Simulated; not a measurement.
{"formula": "Sr3P2", "space_group": "Ia-3", "property": "refractive index and optical absorption", "method": {"name": "r²SCAN+rVV10 by independent particles, moved to HSE06's gap, without excitons, local fields, phonons or spin–orbit coupling", "program": "dft", "known_error": "In our tests on 54 crystals with direct gaps over 1.2 eV, it missed the refractive index measured below the gap by 3% on average, while Abbe numbers were about a quarter too high, and absorption near the edge was often only half the measured."}, "notes": ["The onsets share the error of HSE06's gap. In our tests on 150 semiconductors to which it gave 1 to 4 eV, HSE06 missed the measured gap by 0.3 eV on average, and was up to about 1 eV too narrow in ionic ones.", "The remaining notes are on the crystal's structure and ground state.", "The gap in r²SCAN+rVV10 is typically 20 to 30% too narrow, by our tests."], "caution": "Some of these results are doubtful; see the notes after them.", "structure": {"cell": {"a": 14.187}, "sites": [["Sr", "48e", 0.0967, 0.1392, 0.6321], ["P", "8a", 0, 0, 0], ["P", "24d", 0.287, 0, 0.25]], "relaxed_in": "r²SCAN+rVV10", "starting_structure": "a guess, made by putting other elements into another crystal's structure, and relaxing or resizing it with learned potentials"}, "values": {"refractive_index_at_long_wavelengths": 2.39, "electronic_permittivity": 5.69, "refractive_index_at_589_nm": 2.76, "abbe_number": null, "onset_of_direct_absorption_at_1_per_μm_eV": 2.41, "onset_above_band_gap_eV": 0.38, "onset_of_direct_absorption_at_10_per_μm_eV": 2.65, "direct_absorption_at_589_nm_per_μm": 0, "efficiency_of_an_ideal_solar_cell_0.5_μm_thick_by_direct_absorption_percent": 11.8}, "ground_state": {"method": "r²SCAN+rVV10", "program": "dft", "energy_above_hull_meV_per_atom": 28, "magnetic_order": "none"}, "notes_on_the_results": {"notes": ["Every transition is moved up by 0.36 eV, which makes the least direct gap 2.07 eV, as in HSE06. The band gap in HSE06 is 2.03 eV, and without phonons nothing is absorbed between the two.", "The transition across r²SCAN+rVV10's least direct gap, at Γ, is forbidden or nearly so: its Kane energy 2|p|²/m is under 0.01 eV. The first transition at that point whose mean Kane energy is 1 eV or more lies 0.33 eV higher.", "Direct absorption that is under 1 per μm, but can still matter in a thick piece, begins at the least direct gap of 2.07 eV.", "Up to 9 eV, the mean ε₂, smoothed by 0.1 eV, has peaks of 8.0 at 3.2 eV, 8.3 at 4.1 eV and 5.9 at 6.1 eV.", "The index rises by 0.6321 from 656 to 486 nm, for an Abbe number of 2.8, which doesn't count, since the crystal absorbs at or near those wavelengths.", "Sunlight (AM1.5G) offers 13.8 mA/cm² above the band gap of 2.03 eV, of which a film 500 nm thick on a mirror, with no reflection at its front, absorbs 7.5. With only the radiative loss of a perfect absorber with that gap, a film's efficiency would be 11.8%.", "The remaining notes are on the crystal's structure and ground state.", "The crystal lies 28 meV per atom above another structure of this formula, one from the Materials Project in space group I-42d."]}, "run_times": {"this_property": ["HSE06 single point with band energies (40 atoms, 2×2×2 k-mesh, bands at 1 k-point): 24 s on 32 vCPUs (AMD EPYC).", "r²SCAN+rVV10 single point with independent-particle optics (40 atoms, 3×3×3 k-mesh, 521 bands, k·p interpolation between the k-points): 94 s on 16 vCPUs (AMD EPYC).", "r²SCAN+rVV10 single point with independent-particle optics (40 atoms, 3×3×3 k-mesh, 1 k-point for the optics, 201 empty bands): 52 s on 16 vCPUs (AMD EPYC).", "Together these used 52 vCPU-minutes."]}}